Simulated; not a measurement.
{"formula": "Na4MgTeO6", "space_group": "C2", "property": "point defect", "of": {"defect": "Mg vacancy"}, "method": {"name": "HSE06 supercell at one k-point, with the atoms held where r²SCAN left them after a search in PBEsol, and corrected for its size", "program": "VASP 6.6.1, with our DFT code for the band gap and the permittivities, and pydefect 0.10.1 for the correction", "known_error": "This sort of defect wasn't checked systematically, but donors' levels deeper than 0.1 eV were 0.3 eV from measured ones on average, and anion vacancies' 0.5 eV; it binds localised holes less deeply than our study in r²SCAN, by up to 2 eV in the widest gaps."}, "notes": ["Charges from +4 to −2 were calculated, in a supercell of 96 atoms whose images lie 10.9 Å apart. There, at one mean-value k-point, away from Γ, VASP relaxed 44 defect structures with PBEsol, and then, with r²SCAN, the best at each charge that the defect held. A relaxation stops, often at its first step in the second functional, once it is predicted to gain under 4 meV more in the first or 8 meV in the second, and that gain is counted. One that runs out of steps may have up to 50 meV left. The size correction (after Kumagai and Oba) uses a static permittivity of 6.8 to 10.8 by axis.", "VASP then ran HSE06 on six of the defect's structures and on the perfect cell, with the atoms held. Those are the states that were stable in r²SCAN or might become so, and the hybrid hasn't tested any other charge. The valence-band top is the perfect cell's highest level, moved by r²SCAN's step from its k-point to the true top, and the gap of 4.6 eV is HSE06's by our DFT code. These values leave out spin–orbit coupling, which hardly changes the ground state's gap.", "Only the nearest neighbours are listed, so longer bonds may be left out.", "The remaining notes are on the crystal's structure and ground state.", "The gap in r²SCAN is typically 20 to 30% too narrow, by our tests."], "caution": "Some of these results are doubtful; see the notes after them.", "structure": {"cell": {"a": 5.449, "b": 9.397, "c": 5.67, "beta": 109.25}, "sites": [["Na", "2a", 0, 0, 0], ["Na", "2a", 0, 0.3177, 0], ["Na", "2a", 0, 0.6637, 0], ["Na", "2b", 0, 0.1597, 0.5], ["Mg", "2b", 0, 0.8273, 0.5], ["Te", "2b", 0, 0.4927, 0.5], ["O", "4c", 0.2001, 0.6477, 0.7077], ["O", "4c", 0.225, 0.4811, 0.296], ["O", "4c", 0.2361, 0.351, 0.709]], "relaxed_in": "r²SCAN", "starting_structure": "a guess, made by putting other elements into another crystal's structure, and relaxing or resizing it with learned potentials"}, "values": {"host_band_gap_eV": 4.6, "stable_charges": null, "transition_levels": [{"charges": "+3/+2", "above_valence_band_eV": 0.16, "below_conduction_band_eV": 4.45}, {"charges": "+2/-1", "above_valence_band_eV": null, "below_conduction_band_eV": null}, {"charges": "-1/-2", "above_valence_band_eV": null, "below_conduction_band_eV": null}]}, "ground_state": {"method": "r²SCAN", "program": "our DFT code", "energy_above_hull_meV_per_atom": 0, "magnetic_order": "none"}, "notes_on_the_results": {"notes": ["A hybrid can put a charge's structures and spins in another order than r²SCAN does, and tends to favour bonds between anions. So any other one that r²SCAN had relaxed was to be repeated too, if by r²SCAN's differences of energy it would come within 0.2 eV of being stable in HSE06, within 0.5 eV at a charge that HSE06 hadn't yet run, or within 0.8 eV where it has more such bonds than r²SCAN's choice. That doesn't hold for the spread form of a carrier whose trapped form HSE06 had run. None came so near.", "The level (+3/+2) lies 0.16 eV above the valence-band top and 4.45 eV below the conduction-band bottom.", "At a charge of −2, its 6 nearest O (at first 2.13 to 2.16 Å away) move about 0.2 Å outwards. At a charge of −1, with one unpaired electron and 90% of the atoms' spin on two O, its 6 nearest O (at first 2.13 to 2.16 Å away) move about 0.2 Å outwards. At a charge of +2, one O atom nearby moves 2.0 Å, into the empty site, and then has 2 O at 1.47 to 1.54 Å. At a charge of +3, with one unpaired electron and 96% of the atoms' spin on three O, one O atom nearby moves 2.0 Å, into the empty site, and then has 2 O at 1.37 Å.", "At a charge of +3, HSE06 leaves a force of 1.6 eV/Å, net of any in the perfect cell, on an atom, so that state might gain up to some tenths of an eV by relaxing.", "At a charge of 0 or above, the vacancy's holes can bond the anions around it in many ways. So further starting structures brought those anions together, or moved one towards the empty site. The most promising new structures, if any, were also relaxed in r²SCAN, and count where it finds them clearly lower. A still lower one isn't ruled out. That near the valence-band top, and at so high a charge, (+3/+2) may not lie in the gap at all, given the error of the correction for the cell's size.", "The study in r²SCAN has these doubts, which the hybrid hasn't tested. With the Fermi level at the conduction-band bottom, Na on Mg's site and a distant vacancy of Na together cost 1.3 eV less, so there this vacancy may turn into such a pair.", "In the study in r²SCAN, the last hole at a charge of +3 is bound hardly more deeply, if at all, than one that traps itself in the perfect crystal, which gains 1.04 eV with its self-interaction avoided. So it may belong or pass to the host, and that charge may not be stable. HSE06 often makes so wide a gap too narrow, by a few tenths of an eV or, in the widest, by over 2 eV, so levels may lie further from one edge or both than is given, and one just inside the true gap may be missed.", "Another form of this crystal is 1 meV per atom lower, so this one may be unstable to a distortion that this supercell can't hold.", "Separate calculations, on this crystal or similar ones, suggest that, at a charge of 0, −1 or −2, the vacancy may have a lower structure than this search found, in which an atom of another element has left its own site for the empty one. So the values that this is estimated to change most aren't given, and others may be off by some tenths of an eV. The other values and notes are for the structures that were found, which may persist behind a barrier that wasn't calculated."]}, "run_times": {"this_property": ["Our DFT code, r²SCAN single point (12 atoms, 84 k-points): 12 s on 4 vCPUs (Intel Xeon).", "Our DFT code, HSE06 single point with band energies (12 atoms, 36 k-points, bands at 1 k-point): 48 s on 16 vCPUs (Intel Xeon).", "Our DFT code, r²SCAN single point with band energies (12 atoms, 135 k-points, bands at 4 k-points): 17 s on 4 vCPUs (Intel Xeon).", "Our DFT code, r²SCAN DFPT Γ-point phonons, permittivity and Born charges with their ground state (12 atoms, 84 k-points, further k-points of its own for the field's response): 41 s on 16 vCPUs (Intel Xeon).", "pydefect, finite-size charge corrections, 51 runs: 2 to 4 s each on 4 vCPUs, summing to 2.0 min.", "Its runs, timed or not, include those on the perfect crystal, and the semilocal search for the defect's structures."]}}